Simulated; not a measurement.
{"formula": "RbAg2OsBr8", "space_group": "P-1", "property": "Mössbauer parameters", "of": {"nucleus": "189Os"}, "method": {"name": "r²SCAN+rVV10", "program": "dft", "known_error": "These runs use the DFT code's usual PAW data, as the ground state did."}, "notes": ["The parameters are for atoms at rest. Velocities are for the γ ray of 36.2 keV. The coupling is eQVzz, for the ground level's tabulated quadrupole moment Q of +860 mb (Stone, IAEA, INDC(NDS)-0833, 2021).", "The hyperfine field rests on the calculated magnetic order, leaves out its orbital and dipolar parts, which can be as large, and isn't given as a value. It has hardly been tested at this nucleus, and may be several times off.", "The isomer shift is against a source of ¹⁸⁹Ir, from the density at the nucleus by a straight line that is fitted to the measured shifts of 5 sites. So few sites, none of them in an alloy, make the known error itself unsure, and three of them are complex ions, which we calculated in salts of our own choice. We haven't compared this nucleus's calculated couplings with measured ones.", "Spin–orbit coupling is left out, which can move the gradients at and beside Os. In our tests it moved some heavy elements' by next to nothing, and Bi's in Bi₂Se₃ by over half.", "The gradients are those of the magnetic state, whose order, uneven filling of the orbitals or slight distortion can give a site a gradient or an asymmetry that the structure's symmetry forbids.", "The gradient at Os depends on how its open d shell is filled, which spin–orbit coupling, left out here, can change. In our tests on four salts of Fe with nearly degenerate d orbitals, the splittings were mostly 1.6 to 3 times too large.", "The remaining notes are on the crystal's structure and ground state.", "Without a U, r²SCAN+rVV10 can turn an insulating oxide or halide with moments into a metal.", "The magnetic orders were compared without spin–orbit coupling, which is strong on Os, and can change which is lowest.", "r²SCAN+rVV10 can give a metal moments that are too large, or that the real one lacks, and can choose the wrong order."], "caution": "The crystal's structure or ground state is in some doubt; see the notes after the results.", "structure": {"cell": {"a": 6.653, "b": 6.626, "c": 8.204, "alpha": 75.41, "beta": 85.27, "gamma": 86.97}, "sites": [["Rb", "1a", 0, 0, 0], ["Ag", "2i", 0.478, 0.4932, 0.7716], ["Os", "1g", 0, 0.5, 0.5], ["Br", "2i", 0.0221, 0.5452, 0.7901], ["Br", "2i", 0.1792, 0.826, 0.3877], ["Br", "2i", 0.3254, 0.295, 0.5285], ["Br", "2i", 0.4928, 0.211, 0.0649]], "relaxed_in": "r²SCAN+rVV10", "starting_structure": "a calculated one from the Alexandria database"}, "values": {"sites": {"Os": {"isomer_shift_mm_per_s": 0.79, "quadrupole_coupling_mm_per_s": 11.12, "Vzz_1e21_V_per_m2": 15.6, "asymmetry": 0.09, "Vzz_axis": "at 20° to its shortest bond (to Br)", "contact_hyperfine_field_T": null}}}, "ground_state": {"method": "r²SCAN+rVV10", "program": "dft", "energy_above_hull_meV_per_atom": 42, "magnetic_order": "antiferromagnetic"}, "notes_on_the_results": {"notes": ["At Os the calculation gives a contact hyperfine field of size 40.0 T.", "By Löwdin's projections in the DFT code, Os's d orbitals hold 6.49 electrons, and dxy + dx²−y² − (dxz + dyz)/2 − dz² is +0.36, with z along the axis of Vzz. These counts move charge from anions to cations, so they compare only between sites with like neighbours, and to about 0.03 electron. A positive imbalance makes Vzz more positive, but uneven p orbitals, which aren't counted, often outweigh it.", "The remaining notes are on the crystal's structure and ground state.", "The crystal's relaxation moved far from the starting structure.", "Spin–orbit coupling takes the ground state's density of states at the Fermi level from 0.33 to 0.40 per eV per atom."]}, "run_times": {"this_property": ["r²SCAN+rVV10 single point with electric field gradients (24 atoms, 288 k-points, spin-polarised): 5.1 min on 16 vCPUs (Intel Xeon).", "r²SCAN+rVV10 single point with electric field gradients on a coarser k-mesh as a check (24 atoms, 144 k-points, spin-polarised): 4.1 min on 16 vCPUs (Intel Xeon).", "r²SCAN+rVV10 single point (24 atoms, 144 k-points, spin-polarised): 5.4 min on 16 vCPUs (Intel Xeon).", "Together these used 3.9 vCPU-hours."]}}